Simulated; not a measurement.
{"film": "Ir", "face": "Ir(100)", "precursor": "IrCp(CO)2", "co_reactants": ["CH3OH"], "abbreviations": {"CpH": "cyclopentadiene, C5H6", "Cp": "cyclopentadienyl, C5H5"}, "about": "A calculated cycle of thermal atomic layer deposition (ALD), in growth on one face of the film itself, so it says nothing of nucleation on another material. Its values are calculated, and use a measurement only where they say so. The precursor and the process may never have been tried, and volatility wasn't calculated. * marks an adsorbed species, (g) a gas and (s) a solid. Formulas show which atoms are joined, and no multiple bonds.", "caveat": "In rev-vdW-DF2's tests of this slab with Cl, CO and an adatom, a finer k-mesh than the energies' moved an energy of adsorption by up to 0.009 eV (0.5%), a wider cell (where the site was the same) by 0.02 eV (0.9%), and more held layers by 0.06 eV (3.3%), where the percentages are of those energies' mean size. This face is as it was cut. A real clean Ir(100) takes on a denser, nearly hexagonal top layer, which many adsorbates undo, and which wasn't calculated.", "series": ["Thermal ALD on Ir(100) with CH3OH, in which the metal's precursor changes", "Thermal ALD on Ir(100) from IrCp(CO)2, in which the co-reactant changes", "Thermal ALD from IrCp(CO)2 and CH3OH, in which the film or its face changes"], "conditions": "IrCp(CO)2 at 10 Pa for 2 s, then CH3OH at 100 Pa for 10 s, each followed by 5 s in vacuum.", "method": {"slab": "The slab was cut from the crystal at rev-vdW-DF2's lattice (a = 3.859 Å), and is 7.7 Å thick, with its lowest 60% of atoms held. In rev-vdW-DF2 its surface energy is 22% above that of the lowest face that was tried, (111).", "dft": "Plane-wave PAW DFT in our DFT code. Each adsorbed fragment and each step was calculated alone on a slab about 11 to 14 Å wide. Learned potentials proposed poses and paths, and rev-vdW-DF2 gave the structures and the adsorbates' harmonic vibrations. r²SCAN+rVV10, optB88-vdW and RPBE are single points on those. optB88-vdW is close kin to rev-vdW-DF2, so their agreement shows little. RPBE has no dispersion, and can leave a molecule unbound on those structures, which acts as a false barrier to its landing, so its kinetics means little for bulky precursors.", "network": "The steps were listed by rule: the loss of each ligand, the scissions of small fragments, chosen transfers of H and of ligands, and the ways to volatile products. A step outside that list may be faster. A metal complex or silane that any of our cycles doses is taken only in the pose in which it lands, even where a step makes it on the face. Some have a form that is lower by 0.2 to about 2 eV, so such a step can be far too slow. A larger ligand breaks down only by the one or two routes that a rough search with the learned potential PET-MAD found easiest, and takes H in one order. That choice matters: for one Ru precursor, adding other cycles' carbon fragments cut the growth 7 to 600 times, and the precursor's own deposition thousands of times.", "rates": "Harmonic transition-state theory, on the adsorbates' own modes less a saddle's lowest, with those under 50 cm⁻¹ raised to that, and ideal gases with their full entropy. There's no tunnelling, and equivalent paths count once. Diffusion and a molecule's landing in its adsorbed state are assumed to have no barrier. An atom joins or leaves a solid, with no barrier, as a bare adatom. On a flat face a lone one usually lies well above the solid, so the last ligand may leave more easily at a real step or island. A metal atom can also do so with one of the face's O, as at a kink, and in a further run with one halogen. Either can give etching, which may or may not be real. Where DFT's layers of a compound film's own elements, or of Al or Zn, gather into islands, atoms also pass straight between those and the solids, which can speed etching as well as growth, though a step's values are a lone adatom's. Other atoms first have to leave theirs.", "simulation": "Our own mean-field rate equations, with 15 sites a nm² and nothing fitted to measurements, ran from the clean face for up to 100 cycles. Residues can go on building up for thousands, so even a growth that isn't marked as still changing may later fall, or stop. By-products never return, one with a metal, Si or B but no C or H leaves no faster than its vapour pressure in that functional allows (where it isn't also a reactant, and the calculated solids and 100 Pa of O2 can make it up; RPBE's is often many powers of ten above the others', and can give false etching), and the face keeps its structure. In a cycle, residues stay on top and block the face, and a solid that their chemical potentials favour is only noted. The precursor was also run by itself, on the steps that all its cycles on this face share, and once more with its metal's carbides, nitrides, oxides and phosphides free to grow and one atomic layer of the film within reach. Any carbon of its own can also become graphite, with no barrier, in a third such run, and in no other. In those three its own O, and its N except on a nitride, are crowded as its other fragments are. No other solid has a surface of its own, so the model can miss the growth of an oxide that ends a real window. The cycles ended sooner only where they repeated exactly, or were very slow to integrate. Any others are marked as still changing if their deposit varied by over 5% plus 0.005 atoms a nm² in the last 30, unless they swing. A swing's mean can depend on the time steps. Bare foreign adatoms that are under 1e-20 a site name no solid, unless the face also holds islands of them, or bare carbon chains.", "crowding": "A fragment's binding weakens as in DFT's layers of it, or of one with the same two or more atoms other than H, and steeply beyond the densest, which a small cell can make too sharp for a large ligand. Any other, and NH3, is raised by the layer's spreading pressure times its van der Waals footprint, and if it's volatile by at most its binding. Any attraction in DFT's layers is left out, unless single atoms gather into islands. A gas with a calculated vapour pressure counts as volatile above 1e-4 Pa, a sharp switch that can itself start or stop the growth. Only this cycle's own layers lend their curves, so another cycle on this face may crowd the same fragment differently. A molecule that may lie on top of the layer takes almost no room, so one that evaporates slowly can pile up past a layer. A metal complex's saddle is raised as its reactants are, and any other by the mean of its two sides. There are no hydrogen bonds between unlike species, so NH3 and H2O are hindered too much. In 5678 of our rev-vdW-DF2 calculations of a fragment or a saddle in a layer of another, made after this rule was chosen, the mean rise was 0.52 eV, and 0.80 eV by this rule, whose mean error was 0.50 eV (77% of the rises' mean size). 40% of those layers were of O, CO, Cl or F, and 75% on pure metals. A full layer can jam, since a step's products need their whole size in it, which can give a false lack of growth. Growth can be very sensitive to those sizes: making one residue 7% smaller cut one cycle's a hundredfold, and giving fragments that differ only in H their own sizes, in place of one, moved some onsets by over 200 K, in several functionals alike. The model also assumes that H crowds only H, that bare metal atoms crowd only each other, that a co-reactant's own O, N, halogen, Si, B, Al or Zn species crowd only each other (but for O beside a halide or oxide precursor), and that all the rest crowd each other. In DFT's layers those groups do crowd each other. The assumption stands in for a real layer's defects and for reactions on top of it, so the groups' amounts can add up to more than a real face holds. One further run has a single group. Where a layer was calculated in two cells, and its lone fragment binds more strongly in the wider one than in the narrower, that gain is left out, as is any smaller repulsion."}, "checks_against_measurements": ["This model missed our pass mark against published processes (70% of each outcome right, and temperatures within 50 K, better than guessing their median and 75% in order). So did an earlier version, whose cases guided its changes. It ran at its own doses, on flat faces, and is fitted to no case, but wasn't built blind to any. Growth counted, self-limited or not, at any temperature that the paper tried, unless one foreign solid stayed favoured. The figures are rev-vdW-DF2's. Its new cases are too few for a pass. Of 6 processes that grew the metal, it grew it in 3, but all of those are just old cases with one more dose. In 6 that grew an oxide or a nitride, it grew no metal, but nothing else either. For 7 precursors, its temperatures of decomposition were a mean 219 K from the published ones (42% of the absolute temperature; +162 K with its sign), or 120 K (23%; +40 K) if their carbon can become graphite, against 85 K for guessing their median. Many of the published ones are only upper bounds, and one is disputed. On the old cases, which are no test of the changes, it grew the metal in 19 of the 24 that did (RPBE in 4, and rev-vdW-DF2 in 2 if every adsorbate crowds every other), and wrongly in 3 of the 11 that didn't. It was off by 78 K (16%; +58 K) in 18 lowest reported temperatures of growth, against 47 K for guessing, and by 267 K (50%; +255 K) in 8 of decomposition, or 126 K (24%; +37 K) with graphite, against 86 K. Temperatures outside 50 to 650 °C count as those ends, and without graphite 9 of the 15 precursors didn't decompose below 650 °C. Most of the processes that grew the metal burn the ligands of Ru, Rh or Ir, and none confirms the model's growth from a chloride, or of a silicide or an aluminide.", "The model also missed our pass mark on published processes for Co, Cu, Ni, Pt, W and four nitrides, with no silicide or aluminide among them. They were listed beforehand, but the model was then changed after runs on closely related cycles, and a few weren't calculated. In rev-vdW-DF2 it grew the metal in 13 of 15 that did (7 if every adsorbate crowds every other, and 4 in RPBE), though two of those were only a Cu precursor's own decomposition. The count stayed at 13 until more of nitrogen's steps were added, which made it 14, but that came after these results had been seen, so the gain is no test. It grew the metal in just 2 of 12 more that had been set aside as poorer tests. It grew a conducting nitride in 2 of 10 that did, and only from 450 °C. Of 28 that gave an oxide, another nitride or nothing, it wrongly grew the conductor in 11 (4 with that crowding), and nothing in 14. With O₂ or O₃ as the only co-reactant, all 12 processes of Co, Cu, Ni and W really gave oxides, but it gave the metal in 7. It was off by a mean 122 K (23% of the absolute temperature; +89 K with its sign) in 11 lowest reported temperatures of growth, most of all on the nitrides, against 79 K for guessing their median. In 11 temperatures of decomposition, many only bounds and none on Cu or Ni, it was off by 264 K (51%; +264 K), or 135 K (26%; +84 K) with graphite, against 66 K. Those figures count as 650 °C the 2 that didn't grow below that, and the 7 that didn't decompose (1 with graphite).", "Against the tabulated enthalpies of 26 whole reactions of 12 precursors (halides, carbonyls and RuO₄), for each molecule of precursor, the mean absolute error was 1.57 eV (47% of the mean size) in rev-vdW-DF2, 1.59 (47%) in r²SCAN+rVV10, 1.94 (57%) in optB88-vdW and 1.76 (52%) in RPBE. Every one was too far uphill in every method, so the methods' spread doesn't show this error. VASP repeated three of them in all but RPBE, and was a further 0.05 to 0.36 eV uphill (2% to 13% of the error). In rev-vdW-DF2, 93 differences between them of over 0.3 eV (5.1 on average) were 15% off, and 95% had the right sign. So rev-vdW-DF2 missed our pass mark (0.5 eV and 15%). For 3 that burn two precursors' ligands, the mean absolute error was 5.53 eV (8.9% of the mean size) in rev-vdW-DF2, 4.46 (7.1%) in r²SCAN+rVV10, 5.67 (9.1%) in optB88-vdW and 4.88 (7.8%) in RPBE. So rev-vdW-DF2 missed our pass mark (the same).", "Against 15 barriers of small molecules on Ru, Rh, Ir and NiAl, derived from measurements (three are those of functionals that match molecular beams, one of them RPBE), the mean absolute error was 0.41 eV (46% of the mean size) in rev-vdW-DF2, 0.50 (55%) in r²SCAN+rVV10, 0.35 (39%) in optB88-vdW and 0.16 (18%) in RPBE. On average rev-vdW-DF2 put the 7 from the gas 0.56 eV (77%) too low, the 5 splittings on the surface 0.29 eV (31%) too low and the 3 recombinations 0.28 eV (22%) too high. In rev-vdW-DF2, 29 differences between them of over 0.2 eV (0.87 on average) were 58% off, and 86% had the right sign. So rev-vdW-DF2 missed our pass mark (0.2 eV and 25%, with differences under 50% off and 85% right in sign). RPBE met it. Trends between faces are barely tested. No measured case had a halogen, a precursor or a large ligand, or was on Mo or a silicide.", "Against 9 binding energies of H, O and small molecules on Ru, Rh and Ir, derived from measurements, the mean absolute error was 0.33 eV (29% of the mean size) in rev-vdW-DF2, 0.49 (43%) in r²SCAN+rVV10, 0.33 (29%) in optB88-vdW and 0.29 (25%) in RPBE. In rev-vdW-DF2, all of them were too strong. RPBE's error is mostly that of NH₃ and two alkanes, which it binds too weakly or not at all. In rev-vdW-DF2, 7 differences between them of over 0.2 eV (0.61 on average) were 25% off, and 100% had the right sign. So rev-vdW-DF2 missed our pass mark (0.2 eV and 25%, with differences under 50% off and 85% right in sign). Trends between faces are barely tested. No measured case had a halogen, a precursor or a large ligand, or was on Mo or a compound."], "this_network": {"fragments": 70, "steps": {"with a saddle": 92, "with no saddle on their lowest proposed path": 2, "with an estimated top": 3, "dropped, since a fragment of theirs falls apart by itself": 1, "left out for want of a value": 1}, "layers": 12, "left_out": ["C2H5* → CH3* + CH2*"]}, "how_steps_are_given": "Each functional's list is the reaction energy and the barrier (electronic, in eV), and log10 of the rate constant per second at 200, 300 and 400 °C. All are for the bare face, and count from reactants that lie apart, so crowding changes them. A rate is the constant times each reactant's coverage, and a landing's is for one site at its dose's pressure. The bonds and the prefactor are rev-vdW-DF2's, and the prefactor goes with the electronic barrier at 300 °C. The lists of fastest steps rank only scissions, chosen transfers and desorption, and not additions or most other reverse steps, which may be faster.", "cycle": {"simulation": "rev-vdW-DF2's at 475 °C", "outcome": "self-limited growth, with solid C favoured", "its last cycle's balance for each Ir atom, to two figures, without traces but with side reactions, which an endless supply of gas can make huge": "IrCp(CO)2(g) + 0.32 CH3OH(g) → Ir(s) + 0.27 HCHO(g) + 2.5 C2H2(g) + 2 CO(g) + 0.37 H2(g)", "route": "One closed route along that cycle's net flows, for one unit of Ir. Others run beside it, so its net reaction needn't be the balance. On balance this route takes up no CH3OH.", "net": {"reaction": "IrCp(CO)2(g) → Ir(s) + 5/2 C2H2(g) + 2 CO(g)", "electronic energy, and free energy at 200, 300 and 400 °C with each gas at 1 bar, in eV": {"rev-vdW-DF2": [6.43, 3.48, 2.93, 2.39], "r²SCAN+rVV10": [6.79, 3.85, 3.3, 2.75], "optB88-vdW": [6.21, 3.27, 2.72, 2.17], "RPBE": [6.08, 3.13, 2.58, 2.04]}, "agreement": "The functionals agree on the sign at 300 °C, where they differ by up to 0.72 eV, or 25% of its mean size.", "by_other_methods": {"about": "Enthalpy at 298 K, partly from measurement. The gases and the solid's free atoms are in each method, in Gaussians, with rev-vdW-DF2's vibrations. The atoms condense by their elements' measured enthalpies of sublimation (CRC Handbook, 2000), and a compound forms from its elements in rev-vdW-DF2. It has no spin–orbit coupling, whose lowering of a heavy atom would put deposition further downhill. No rate or simulation uses it. Against the tabulated enthalpies of 12 reductions of gaseous halides and oxides by H₂, the mean absolute error was 0.46 eV (20% of the mean size) in ωB97M-V, 0.55 (23%) in ωB97M(2) and 0.35 (15%) in CCSD(T). So ωB97M-V missed our pass mark (0.5 eV and 15%). On the 26 reactions by which the slabs' methods were checked, the mean absolute error was 0.72 eV (21% of the mean size) in ωB97M-V, 0.85 (25%) in ωB97M(2) and 0.32 (9.4%) in CCSD(T). On the 3 that burn ligands, the mean absolute error was 1.68 eV (2.7% of the mean size) in ωB97M-V, 1.68 (2.7%) in ωB97M(2) and 0.32 (2.1%) in CCSD(T) (on the 1 that gave a value). No scored case had Rh or Ir.", "enthalpy_at_25_°C_eV": {"CCSD(T)": 5.51, "ωB97M-V": 5.47, "ωB97M(2)": 6.24}}}, "doses": [{"dose": "IrCp(CO)2", "sum": "IrCp(CO)2(g) → Ir(s) + 5/2 C2H2(g) + 2 CO(g)", "steps": [{"step": "IrCp(CO)2(g) → IrCp(CO)2*", "rev-vdW-DF2": [-4.7, 0.0, 3.7, 3.6, 3.6], "r²SCAN+rVV10": [-5.28, 0.0, 3.7, 3.6, 3.6], "optB88-vdW": [-4.53, 0.0, 3.7, 3.6, 3.6], "RPBE": [-2.49, 0.0, 3.7, 3.6, 3.6]}, {"step": "IrCp(CO)2* → Ir(Cp)* + 2 CO*, with no saddle by assumption", "note": "Many starts of IrCp(CO)2* fell apart as they relaxed on the learned potential PET-MAD, so the simulation lets it split and rejoin with no saddle, beside any path that has one. DFT didn't test that.", "reaction_energy_eV": {"rev-vdW-DF2": -0.73, "r²SCAN+rVV10": -0.84, "optB88-vdW": -0.86, "RPBE": -1.46}}, {"step": "Ir(Cp)* → Ir(cyclo[CCHCHCHCH])* + H*", "rev-vdW-DF2": [0.17, 1.31, 0.0, 2.1, 3.6], "r²SCAN+rVV10": [0.06, 1.29, 0.2, 2.3, 3.7], "optB88-vdW": [0.31, 1.46, -1.6, 0.8, 2.4], "RPBE": [0.92, 1.86, -5.9, -2.8, -0.6], "bonds_at_the_saddle": "C–H 1.51 Å", "log10_prefactor": 13.6}, {"step": "Ir(cyclo[CCHCHCHCH])* → Ir* + cyclo[CCHCHCHCH]*", "rev-vdW-DF2": [0.23, 0.52, 7.5, 8.5, 9.2], "r²SCAN+rVV10": [0.31, 0.62, 6.4, 7.6, 8.4], "optB88-vdW": [0.17, 0.48, 8.0, 8.8, 9.5], "RPBE": [0.14, 0.48, 7.9, 8.8, 9.4], "bonds_at_the_saddle": "Ir–C 2.82 Å", "log10_prefactor": 13.1}, {"step": "cyclo[CCHCHCHCH]* → cyclo[CCCHCHCH]* + H*", "rev-vdW-DF2": [-0.08, 0.54, 8.5, 9.3, 9.9], "r²SCAN+rVV10": [-0.18, 0.5, 8.9, 9.7, 10.2], "optB88-vdW": [-0.03, 0.6, 7.8, 8.8, 9.4], "RPBE": [-0.08, 0.54, 8.4, 9.3, 9.9], "bonds_at_the_saddle": "C–H 1.51 Å", "log10_prefactor": 14.1}, {"step": "cyclo[CCCHCHCH]* → CCHCHCHC*", "rev-vdW-DF2": [-0.36, 0.94, 4.6, 6.3, 7.5], "r²SCAN+rVV10": [-0.5, 1.04, 3.5, 5.4, 6.8], "optB88-vdW": [-0.32, 0.83, 5.8, 7.3, 8.3], "RPBE": [-0.27, 0.72, 6.9, 8.2, 9.1], "bonds_at_the_saddle": "C–C 2.06 Å", "log10_prefactor": 14.5}, {"step": "CCHCHCHC* → CHCHC* + CHC*", "rev-vdW-DF2": [-0.04, 1.18, 1.4, 3.5, 4.9], "r²SCAN+rVV10": [-0.09, 1.25, 0.6, 2.8, 4.4], "optB88-vdW": [-0.02, 1.2, 1.1, 3.3, 4.8], "RPBE": [-0.06, 1.2, 1.2, 3.3, 4.8], "bonds_at_the_saddle": "C–C 2.04 Å", "log10_prefactor": 13.9}, {"step": "CHCHC* → CHC* + CH*", "rev-vdW-DF2": [-0.79, 1.01, 3.0, 4.8, 6.1], "r²SCAN+rVV10": [-0.9, 0.97, 3.4, 5.1, 6.3], "optB88-vdW": [-0.67, 1.04, 2.7, 4.5, 5.8], "RPBE": [-0.76, 1.05, 2.6, 4.5, 5.8], "bonds_at_the_saddle": "C–C 1.99 Å", "log10_prefactor": 13.7}, {"step": "CO* → CO(g)", "times": "2", "rev-vdW-DF2": [2.24, 2.24, -7.5, -3.5, -0.7], "r²SCAN+rVV10": [2.48, 2.48, -10.0, -5.6, -2.5], "optB88-vdW": [2.2, 2.2, -7.1, -3.2, -0.4], "RPBE": [1.87, 1.87, -3.6, -0.3, 2.0], "log10_prefactor": 16.2}, {"step": "CH* → C* + H*", "rev-vdW-DF2": [0.09, 1.03, 3.5, 5.2, 6.5], "r²SCAN+rVV10": [0.01, 1.06, 3.3, 5.0, 6.3], "optB88-vdW": [0.13, 1.09, 2.9, 4.8, 6.1], "RPBE": [0.14, 1.08, 3.0, 4.8, 6.1], "bonds_at_the_saddle": "C–H 1.46 Å", "log10_prefactor": 14.3}, {"step": "2 C* → C2*", "times": "1/2", "rev-vdW-DF2": [1.23, 2.39, -12.5, -8.1, -4.9], "r²SCAN+rVV10": [1.4, 2.52, -14.0, -9.3, -5.9], "optB88-vdW": [1.07, 2.22, -10.7, -6.5, -3.6], "RPBE": [1.23, 2.37, -12.3, -7.9, -4.8], "bonds_at_the_saddle": "C–C 2.08 Å", "log10_prefactor": 12.9}, {"step": "C2* + H* → CHC*", "times": "1/2", "rev-vdW-DF2": [-0.73, 0.61, 6.5, 7.7, 8.5], "r²SCAN+rVV10": [-0.7, 0.67, 5.8, 7.1, 8.0], "optB88-vdW": [-0.73, 0.62, 6.4, 7.6, 8.4], "RPBE": [-0.8, 0.6, 6.6, 7.7, 8.5], "bonds_at_the_saddle": "C–H 1.58 Å", "log10_prefactor": 13.0}, {"step": "CHC* + H* → C2H2*", "times": "5/2", "rev-vdW-DF2": [-0.21, 0.73, 5.1, 6.5, 7.4], "r²SCAN+rVV10": [-0.11, 0.81, 4.2, 5.8, 6.8], "optB88-vdW": [-0.27, 0.73, 5.1, 6.5, 7.4], "RPBE": [-0.26, 0.72, 5.2, 6.6, 7.5], "bonds_at_the_saddle": "C–H 1.47 Å", "log10_prefactor": 12.9}, {"step": "C2H2* → C2H2(g)", "times": "5/2", "rev-vdW-DF2": [3.71, 3.71, -21.8, -15.0, -10.3], "r²SCAN+rVV10": [4.03, 4.03, -25.2, -17.8, -12.7], "optB88-vdW": [3.55, 3.55, -20.1, -13.6, -9.0], "RPBE": [2.96, 2.96, -13.8, -8.4, -4.6], "log10_prefactor": 17.6}, {"step": "Ir* → Ir(s)", "reaction_energy_eV": {"rev-vdW-DF2": -0.85, "r²SCAN+rVV10": -0.91, "optB88-vdW": -0.74, "RPBE": -0.7}}]}]}, "competing_reactions": {"fastest_steps_of_each_reactant_and_ligand": {"IrCp(CO)2*": [{"step": "IrCp(CO)2* → Ir(Cp)* + 2 CO*, with no saddle by assumption", "values": "as above"}, {"step": "IrCp(CO)2* → IrCp(CO)* + CO*", "note": "Its lowest proposed path had no saddle. Any further barrier is the height of a pose on that path over the lowest one.", "rev-vdW-DF2": [-0.41, 0.11, 11.6, 11.8, 12.0], "r²SCAN+rVV10": [-0.47, 0.06, 12.1, 12.2, 12.3], "optB88-vdW": [-0.45, 0.1, 11.7, 11.9, 12.1], "RPBE": [-0.52, 0.11, 11.6, 11.8, 11.9], "log10_prefactor": 12.8}, {"step": "IrCp(CO)2* → Ir(cyclo[CCHCHCHCH])(CO)2* + H*", "rev-vdW-DF2": [-0.59, 0.69, 6.8, 7.9, 8.7], "r²SCAN+rVV10": [-0.71, 0.6, 7.7, 8.6, 9.3], "optB88-vdW": [-0.55, 0.77, 5.9, 7.2, 8.1], "RPBE": [-0.56, 0.7, 6.7, 7.8, 8.6], "bonds_at_the_saddle": "C–H 1.37 Å", "log10_prefactor": 13.9}, {"step": "IrCp(CO)2* → IrCp(CO)2(g)", "rev-vdW-DF2": [4.7, 4.7, -30.9, -22.2, -16.1], "r²SCAN+rVV10": [5.28, 5.28, -37.2, -27.4, -20.5], "optB88-vdW": [4.53, 4.53, -29.1, -20.7, -14.8], "RPBE": [2.49, 2.49, -7.4, -2.8, 0.4], "log10_prefactor": 19.1}], "CH3OH*": [{"step": "CH3OH* → CH3OH(g)", "rev-vdW-DF2": [0.76, 0.76, 8.8, 10.0, 10.9], "r²SCAN+rVV10": [0.93, 0.93, 6.9, 8.5, 9.5], "optB88-vdW": [0.78, 0.78, 8.5, 9.8, 10.7], "RPBE": [0.13, 0.13, 13.0, 13.1, 13.1], "log10_prefactor": 16.7}, {"step": "CH3OH* → CH3O* + H*", "rev-vdW-DF2": [-0.47, 0.49, 9.1, 9.7, 10.1], "r²SCAN+rVV10": [-0.6, 0.49, 9.1, 9.7, 10.1], "optB88-vdW": [-0.45, 0.54, 8.5, 9.2, 9.7], "RPBE": [-0.26, 0.68, 7.1, 8.1, 8.7], "bonds_at_the_saddle": "O–H 1.28 Å", "log10_prefactor": 14.0}, {"step": "CH3OH* → CH2OH* + H*", "rev-vdW-DF2": [-0.49, 0.53, 7.7, 8.4, 8.9], "r²SCAN+rVV10": [-0.62, 0.48, 8.2, 8.8, 9.3], "optB88-vdW": [-0.41, 0.63, 6.6, 7.5, 8.1], "RPBE": [-0.27, 0.72, 5.6, 6.7, 7.5], "bonds_at_the_saddle": "C–H 1.38 Å", "log10_prefactor": 13.1}], "(Cp)*": [{"step": "(Cp)* → CHCHCHCHCH*", "rev-vdW-DF2": [0.34, 0.94, 3.0, 4.7, 5.9], "r²SCAN+rVV10": [0.29, 0.91, 3.4, 5.0, 6.2], "optB88-vdW": [0.36, 0.99, 2.5, 4.3, 5.6], "RPBE": [0.38, 0.98, 2.6, 4.4, 5.6], "bonds_at_the_saddle": "C–C 1.98 Å", "log10_prefactor": 13.0}, {"step": "(Cp)* → cyclo[CCHCHCHCH]* + H*", "rev-vdW-DF2": [0.57, 1.29, 1.0, 3.2, 4.8], "r²SCAN+rVV10": [0.51, 1.31, 0.8, 3.0, 4.6], "optB88-vdW": [0.6, 1.32, 0.7, 2.9, 4.5], "RPBE": [0.62, 1.33, 0.7, 2.9, 4.5], "bonds_at_the_saddle": "C–H 1.62 Å", "log10_prefactor": 14.6}], "CO*": [{"step": "CO* → CO(g)", "values": "as above"}, {"step": "CO* → C* + O*", "rev-vdW-DF2": [0.7, 2.12, -10.3, -6.5, -3.8], "r²SCAN+rVV10": [0.64, 2.19, -11.0, -7.1, -4.3], "optB88-vdW": [0.81, 2.15, -10.7, -6.8, -4.0], "RPBE": [1.04, 2.48, -14.2, -9.7, -6.5], "bonds_at_the_saddle": "C–O 2.00 Å", "log10_prefactor": 12.1}]}, "the_precursor_alone": {"about": "One dose and purge of the precursor on the clean face at 400 °C, in rev-vdW-DF2's simulation.", "gases_given_off_less_taken_up_per_nm2": {"CO(g)": 6.9, "H2(g)": 4.3, "IrCp(CO)2(g)": -3.4, "C2H2(g)": 0.56, "CH2CHCCH(g)": 0.024}, "left_on_each_nm2": {"CHCCHC*": 3.6, "C*": 0.97, "C2*": 0.17}, "doubt": "For its gases to leave at 400 °C, the model's crowding has to weaken their binding: C2H2's by at least 1.2 eV. On a real face they may stay, or react in another way.", "one_of_its_routes": "IrCp(CO)2(g) → Ir(s) + 5/4 CHCCHC* + 2 CO(g) + 5/4 H2(g)", "steps": [{"step": "IrCp(CO)2(g) → IrCp(CO)2*", "values": "as above"}, {"step": "IrCp(CO)2* → Ir(Cp)* + 2 CO*, with no saddle by assumption", "values": "as above"}, {"step": "Ir(Cp)* → Ir(cyclo[CCHCHCHCH])* + H*", "values": "as above"}, {"step": "Ir(cyclo[CCHCHCHCH])* → Ir* + cyclo[CCHCHCHCH]*", "values": "as above"}, {"step": "cyclo[CCHCHCHCH]* → cyclo[CCCHCHCH]* + H*", "values": "as above"}, {"step": "cyclo[CCCHCHCH]* → CCHCHCHC*", "values": "as above"}, {"step": "CCHCHCHC* → CHCHC* + CHC*", "values": "as above"}, {"step": "CHCHC* → CHC* + CH*", "values": "as above"}, {"step": "CO* → CO(g)", "times": "2", "values": "as above"}, {"step": "CH* → C* + H*", "times": "1/2", "values": "as above"}, {"step": "CH* + C* → CHC*", "times": "1/2", "rev-vdW-DF2": [0.58, 1.93, -7.6, -4.0, -1.4], "r²SCAN+rVV10": [0.71, 2.06, -8.9, -5.1, -2.4], "optB88-vdW": [0.47, 1.88, -7.0, -3.5, -1.0], "RPBE": [0.56, 1.91, -7.3, -3.8, -1.3], "bonds_at_the_saddle": "C–C 1.95 Å", "log10_prefactor": 13.0}, {"step": "2 CHC* → CHCCHC*", "times": "5/4", "rev-vdW-DF2": [0.23, 1.59, -4.1, -1.1, 1.0], "r²SCAN+rVV10": [0.32, 1.7, -5.3, -2.1, 0.1], "optB88-vdW": [0.22, 1.63, -4.5, -1.5, 0.7], "RPBE": [0.25, 1.61, -4.2, -1.2, 0.9], "bonds_at_the_saddle": "C–C 1.84 Å", "log10_prefactor": 12.9}, {"step": "2 H* → H2*, with no saddle by assumption", "times": "5/4", "note": "Many starts of H2* fell apart as they relaxed on the learned potential PET-MAD, so the simulation lets it split and rejoin with no saddle, beside any path that has one. DFT didn't test that.", "reaction_energy_eV": {"rev-vdW-DF2": 1.24, "r²SCAN+rVV10": 1.51, "optB88-vdW": 1.13, "RPBE": 1.04}}, {"step": "H2* → H2(g)", "times": "5/4", "rev-vdW-DF2": [0.05, 0.05, 11.7, 11.6, 11.6], "r²SCAN+rVV10": [0.07, 0.07, 11.5, 11.5, 11.4], "optB88-vdW": [0.06, 0.06, 11.5, 11.5, 11.5], "RPBE": [-0.03, 0.0, 12.6, 12.3, 12.2], "log10_prefactor": 12.1}, {"step": "Ir* → Ir(s)", "values": "as above"}]}, "by_thermodynamics": {"about": "Each reactant's most favourable overall reaction by itself or with the film, whatever its rate, among the calculated solids and this network's gases, by rev-vdW-DF2's free energy at 300 °C.", "IrCp(CO)2": {"reaction": "IrCp(CO)2(g) → Ir(s) + 19/4 C(s) + CO2(g) + 5/4 CH4(g)", "electronic energy, and free energy at 200, 300 and 400 °C with each gas at 1 bar, in eV": {"rev-vdW-DF2": [-3.67, -4.13, -4.22, -4.3], "r²SCAN+rVV10": [-3.79, -4.25, -4.34, -4.42], "optB88-vdW": [-3.68, -4.13, -4.22, -4.31], "RPBE": [-2.6, -3.05, -3.14, -3.23]}, "agreement": "The functionals agree on the sign at 300 °C, where they differ by up to 1.20 eV, or 30% of its mean size."}, "CH3OH": {"reaction": "CH3OH(g) → 1/4 CO2(g) + 3/4 CH4(g) + 1/2 H2O(g)", "electronic energy, and free energy at 200, 300 and 400 °C with each gas at 1 bar, in eV": {"rev-vdW-DF2": [-0.68, -0.99, -1.04, -1.09], "r²SCAN+rVV10": [-0.7, -1.01, -1.06, -1.11], "optB88-vdW": [-0.68, -0.99, -1.04, -1.1], "RPBE": [-0.78, -1.09, -1.15, -1.2]}, "agreement": "The functionals agree on the sign at 300 °C, where they differ by up to 0.11 eV, or 10% of its mean size."}}, "decomposition_in_the_gas": {"method": "Single points in Gaussian bases in our DFT code, on PBE0-D3(BJ) structures, for the single steps that a search with the learned potential OrbMol-v2 found likeliest. Saddles have transition-state theory's rates, and bonds that break without one a ceiling, from rejoining at every collision. The rates are for 10 Pa of the vapour in 100 Pa of N2, and are forward ones alone, so less is lost where the products rejoin. Surfaces, chains and routes of several steps aren't counted, and can be far faster. Against 5 measured rates of silanes' and aluminium alkyls' eliminations at high pressure, the rates were off by a mean factor of 18.1 in ωB97M-V, 19.8 in PBE0-D3(BJ) and 86.0 in r²SCAN-D4. As free-energy barriers, in ωB97M-V, 8 differences between them of over 0.2 eV (0.68 on average) were 29% off, and 100% had the right sign. So ωB97M-V missed our pass mark (tenfold, with differences under 50% off and 85% right in sign). No transition metal's rate was checked, nor the slowing at low pressure. These rates aren't in the simulation.", "IrCp(CO)2": {"fastest_at_400_°C": "IrCp(CO)2 → IrCp(CO) + CO", "doubts": ["Some of these results are doubtful; see the notes after them."], "log10 of a ceiling on the calculated channels' forward rate per second at 200, 300 and 400 °C": {"ωB97M-V": [-11.3, -6.1, -2.4], "PBE0-D3(BJ)": [-14.3, -8.5, -4.5], "r²SCAN-D4": [-14.4, -8.6, -4.6], "ωB97M(2)": [-14.0, -8.3, -4.4], "CCSD(T)": [-12.7, -7.2, -3.4]}, "notes_on_the_results": {"doubts": ["The fastest channel, IrCp(CO)2 → IrCp(CO) + CO, needs a change of spin, so its real rate may be lower by many powers of ten."]}}, "CH3OH": {"fastest_at_400_°C": "CH3OH → CH3 + OH", "log10 of a ceiling on the calculated channels' forward rate per second at 200, 300 and 400 °C": {"ωB97M-V": [-27.2, -20.1, -15.0], "PBE0-D3(BJ)": [-26.3, -19.3, -14.4], "r²SCAN-D4": [-24.5, -17.9, -13.2], "ωB97M(2)": [-27.5, -20.3, -15.2], "CCSD(T)": [-26.8, -19.7, -14.8]}}}}, "simulated_growth": {"about": "Simulated every 25 °C. Growth is the metal's atoms a nm² in the last cycle, and counts from 0.15. It's unlimited, as in chemical vapour deposition, if it's over 30 or if a dose of the precursor by itself still deposits over a quarter as much after 200 to 1,900 s of it, on the shared steps, which lack any traps or routes that this cycle's add. That deposit may then still be changing, by tenfold or more. What one reactant deposits otherwise is named at about that share, and etching is a net loss of the metal. Such rates assume an endless supply of gas. Self-limited growth needn't be saturated, since the cycle may clear the residues that stop a reactant by itself. A window is where growth is self-limited, the metal's share of the deposit is within 9 at.% of the film's, the precursor doesn't go on depositing with its residues, and no foreign solid is named. One is named only if it's favoured at the end of every dose (in unlimited growth, of the precursor's), among the elements and the incomplete set of compounds, nearly all binary, that were calculated. The face also has to hold over one atom a nm² of each of its foreign elements, even if only in whole ligands, so a solid may be favoured within a window too. Of several, the one that gains most for each of its atoms is named, though another may be more stable. Wherever growth passed those tests as self-limited, up to five cycles were also run with the precursor's dose 100 times as long, and likewise with that of any co-reactant with Al or Zn. The precursor's part of a deposit is its metal, and that co-reactant's is all the rest. Unless that part was then under 4.5 atoms a nm², or under 7.5 times the usual growth, whole runs followed with the dose 10 and 100 times as long, and one that swings gives its mean. A rise from one length to the next is steep if each usual dose's length adds over 0.15 atoms a nm², and over a quarter of the usual growth. Growth doesn't count as self-limited where that part passes 45 atoms a nm² (80 for the precursor on a metal, with a co-reactant of Si or B, or with one of Al or Zn where the precursor alone deposits under 0.15) with or after a steep rise, even if it then levels off. Where the hundredfold dose gave under 45, but over 13.5 and over 22.5 times the usual growth, a dose 1,000 times as long was run too, which counts only if its own rise is steep. All those runs start from the clean face, which a longer dose can poison sooner, so a rise can be missed. The amounts are given up to 400 °C, and not for the further runs. All four functionals put every checked deposition from a halide, a carbonyl or RuO4 too far uphill, by about half of its enthalpy's mean size, so a lack of growth, or etching, may be false even where they agree.", "doubt": "As the precursor lands, a ligand already lets go of much of its hold on the metal, so its binding includes that, and its first barriers aren't those of the whole molecule. Whether a search finds such a form is partly chance, and can make similar precursors' binding differ by over 2 eV. The precursor's carbon has no sink in the model's main runs, so any that stays shuts the face, and limits the growth by assumption. A lack of deposition by the precursor alone, or a window's upper end, is therefore no sign that it's stable. In the other limit, if its carbon can also become graphite with no barrier, which may be too easy, the precursor alone first goes on depositing at 250 °C in rev-vdW-DF2. Only bare C atoms and chains become graphite, so any other fragments can jam the face, and delay that by over 100 K. Growth counts as self-limited at 475 to 500 and 600 °C in optB88-vdW, though it's unlimited at a lower temperature. Only thresholds tell the two apart, so it may still rise in step with the dose.", "rev-vdW-DF2": {"outcomes": {"50 to 450 °C": "no growth of Ir, with solid C favoured", "475 to 650 °C": "self-limited growth, with solid C favoured"}, "°C": [100, 150, 200, 250, 300, 350, 400], "Ir in a cycle": [0, 0, 0, 0, 0, 0, 0.011], "Ir from the precursor alone, with no sink for its carbon": [0.021, 0, 0, 0, 0, 0, 0], "Ir from the precursor alone, if its residues can form solids, and its carbon graphite, with no barrier": [0.021, 0, 0, 2.1, 4.1, 8.4, 53], "C left in broken ligands by its first dose": [10, 14, 17, 17, 17, 16, 16], "at_400_°C_where_the_cycles_give_no_growth": {"left_on_each_nm2": {"CHCCHC*": 4.1, "C*": 0.26}, "most_limiting_step": "C2H2* → C2H2(g), in the dose and purge of IrCp(CO)2. Its barrier on the bare face is 3.71 eV. Made ten times faster both ways, it raises the growth a few cycles later from 0.011 to 0.071, the most of 14 tried that pile up no residue. Over the last 20 of 200 more cycles the mean growth is 0.071 with that haste, and 0.011 without."}}, "r²SCAN+rVV10": {"outcomes": {"50 to 475 °C": "no growth of Ir, with solid C favoured", "500 to 575 °C": "self-limited growth, with solid C favoured", "600 to 650 °C": "growth, with solid C favoured; the deposit rises steeply with a longer dose of IrCp(CO)2, to several layers"}, "°C": [100, 150, 200, 250, 300, 350, 400], "Ir in a cycle": [0.014, 0, 0, 0, 0, 0, 0.0094], "Ir from the precursor alone, with no sink for its carbon": [0.013, 0, 0, 0, 0, 0, 0], "Ir from the precursor alone, if its residues can form solids, and its carbon graphite, with no barrier": [0.013, 0, 0, 1.7, 3.6, 5.5, 25], "C left in broken ligands by its first dose": [9.7, 11, 17, 17, 17, 16, 16], "at_400_°C_where_the_cycles_give_no_growth": {"left_on_each_nm2": {"CHCCHC*": 4.2, "C*": 0.074}, "most_limiting_step": "C2H2* → C2H2(g), in the dose and purge of IrCp(CO)2. Its barrier on the bare face is 4.03 eV. Made ten times faster both ways, it raises the growth a few cycles later from 0.0094 to 0.049, the most of 18 tried that pile up no residue. Over the last 20 of 200 more cycles the mean growth is 0.049 with that haste, and 0.0094 without."}}, "optB88-vdW": {"outcomes": {"50 to 425 °C": "no growth of Ir, with solid C favoured", "450 °C": "unlimited growth, with solid C favoured", "475 to 500 °C": "self-limited growth, with solid C favoured", "525 to 575 °C": "growth, with solid C favoured; the deposit rises steeply with a longer dose of IrCp(CO)2, to several layers", "600 °C": "self-limited growth, with solid C favoured", "625 to 650 °C": "unlimited growth, with solid C favoured"}, "°C": [100, 150, 200, 250, 300, 350, 400], "Ir in a cycle": [0, 0.014, 0, 0, 0, 0.012, 0.046], "Ir from the precursor alone, with no sink for its carbon": [0, 0.015, 0, 0, 0, 0, 0.026], "Ir from the precursor alone, if its residues can form solids, and its carbon graphite, with no barrier": [0, 0.015, 0, 0, 0, 2.0, 31], "still_changing_in_the_last_cycle": "150 °C", "C left in broken ligands by its first dose": [6.9, 2.1, 5.7, 20, 20, 18, 16], "at_400_°C_where_the_cycles_give_no_growth": {"left_on_each_nm2": {"CHCCHC*": 4.0, "C*": 0.3}, "most_limiting_step": "C2H2* → C2H2(g), in the dose and purge of IrCp(CO)2. Its barrier on the bare face is 3.55 eV. Made ten times faster both ways, it raises the growth a few cycles later from 0.046 to 0.33, the most of 12 tried that pile up no residue. Over the last 20 of 200 more cycles the mean growth is 0.33 with that haste, and 0.046 without."}}, "RPBE": {"outcomes": {"50 °C": "no growth of Ir", "75 to 650 °C": "no growth of Ir, with solid C favoured"}, "°C": [100, 150, 200, 250, 300, 350, 400], "Ir in a cycle": [0, 0, 0, 0, 0, 0, 0], "Ir from the precursor alone, with no sink for its carbon": [0, 0, 0, 0, 0.027, 0, 0], "Ir from the precursor alone, if its residues can form solids, and its carbon graphite, with no barrier": [0, 0, 0, 0, 0.039, 0.59, 4.3], "still_changing_in_the_last_cycle": "300 °C", "C left in broken ligands by its first dose": [0.46, 0.11, 0.035, 0.065, 0.24, 2.0, 7.1], "at_400_°C_where_the_cycles_give_no_growth": {"left_on_each_nm2": {"C*": 6.8}, "most_limiting_step": "IrCp(CO)2* → Ir(Cp)* + 2 CO*, in the dose and purge of IrCp(CO)2. Its barrier on the bare face is 0.00 eV. Made ten times faster both ways, it raises the growth a few cycles later from 0.00011 to 0.00068, the most of 17 tried that pile up no residue. Over the last 20 of 200 more cycles the mean growth is 0.00019 with that haste, and 9.2e-05 without."}}, "rev-vdW-DF2, if every adsorbate crowds every other": {"50 to 475 °C": "no growth of Ir, with solid C favoured", "500 to 600 °C": "unlimited growth, with solid C favoured", "625 to 650 °C": "self-limited growth, with solid C favoured"}}, "one_simulated_cycle": {"about": "Cycle 9 of rev-vdW-DF2's simulation at 475 °C, on each nm². Only the largest amounts are given.", "doses": [{"dose": "IrCp(CO)2", "gases_given_off_less_taken_up": {"CO(g)": 0.34, "C2H2(g)": 0.25, "IrCp(CO)2(g)": -0.17, "H2(g)": 0.017}, "left_after_its_purge": {"CHCCHC*": 3.7, "C*": 0.91, "C2*": 0.2}}, {"dose": "CH3OH", "gases_given_off_less_taken_up": {"C2H2(g)": 0.18, "CH3OH(g)": -0.055, "H2(g)": 0.047, "HCHO(g)": 0.046, "CO(g)": 0.0085}, "left_after_its_purge": {"CHCCHC*": 3.5, "C*": 1.1, "C2*": 0.23}}]}, "simulated_window_up_to_400_°C": {"rev-vdW-DF2": "none", "r²SCAN+rVV10": "none", "optB88-vdW": "none", "RPBE": "none", "agreement": "No functional has one.", "rev-vdW-DF2, if every adsorbate crowds every other": "none", "rev-vdW-DF2, if the steps whose tops weren't found have no barrier": "none"}}